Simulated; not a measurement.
{"formula": "YBi2ScO6", "space_group": "R3", "property": "band gap under pressure", "method": {"name": "r²SCAN, from cells of slightly less and more volume with the shape and atoms relaxed, at 0 K", "program": "dft", "known_error": "In our tests of r²SCAN on nine mostly stiff crystals without moments, the gap's dE/d ln V was on average 1.0 eV from the measured one and its dE/dP 7 meV per GPa, though a soft crystal's error per GPa can be many times that."}, "notes": ["The slopes leave out spin–orbit coupling, which can change them.", "The remaining notes are on the crystal's structure and ground state.", "With spin–orbit coupling a gap in r²SCAN is usually too narrow, so it needn't be nearer the real one than the gap without."], "values": {"gap_slope_with_pressure_meV_per_GPa": -22.2, "gap_slope_with_log_volume_eV": 1.38, "least_direct_gap_slope_with_log_volume_eV": 1.83, "hydrostatic_bulk_modulus_GPa": 62.1}, "structure": {"cell": {"a": 5.905, "c": 14.752}, "sites": [["Y", "3a", 0, 0, 0], ["Bi", "3a", 0, 0, 0.2152], ["Bi", "3a", 0, 0, 0.7145], ["Sc", "3a", 0, 0, 0.5038], ["O", "9b", 0.0225, 0.4264, 0.7781], ["O", "9b", 0.0486, 0.7603, 0.6078]], "relaxed_in": "r²SCAN", "starting_structure": "a calculated one from the Alexandria database"}, "ground_state": {"method": "r²SCAN", "program": "dft", "energy_above_hull_meV_per_atom": 65, "band_gap_eV": 3.55, "band_gap_with_spin_orbit_eV": 3.08, "magnetic_order": "none"}, "notes_on_the_results": {"notes": ["With 2% less and more volume (steps of 0.02 in ln V), and the shape and atoms relaxed, the pressure changes by +1.43 and −1.05 GPa, which is a bulk modulus of 62.1 GPa. Each 1% of volume changes a by 0.23% and c by 0.54%.", "The r²SCAN gap changes by −25 meV when squeezed and by +30 meV when stretched, so dE/d ln V is 1.38 eV and dE/dP is −22.2 meV per GPa.", "The least direct gap changes by −34 meV when squeezed and by +40 meV when stretched, so its dE/d ln V is 1.83 eV and its dE/dP is −29.5 meV per GPa.", "The remaining notes are on the crystal's structure and ground state.", "Without spin–orbit coupling, a wide gap in r²SCAN of an oxide of Bi is typically within about 10% of the measured edge of absorption."]}, "run_times": {"this_property": ["r²SCAN relaxation in a fixed cell, 5 runs (10 atoms, 320 k-points): from 12 s (3 steps) to 21 s (5 steps) on 16 vCPUs (AMD EPYC), summing to 84 s.", "r²SCAN single point with band energies, 3 runs (10 atoms, 4×4×4 k-mesh): from 10 s to 12 s (both of those: bands at 43 k-points) on 4 vCPUs (AMD EPYC), summing to 34 s.", "Together these used 25 vCPU-minutes."]}}